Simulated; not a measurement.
{"formula": "TaWMo", "space_group": "I4mm", "property": "Bader charges", "method": {"name": "r²SCAN, with Bader's analysis of the density", "program": "our DFT code", "known_error": "In our tests on over 100 crystals, our DFT code's and VASP's mean charges of an element differed by 0.01 e in the median, and by about 0.3 e at most, in perchlorates, where our DFT code's match a calculation with all the electrons."}, "notes": ["A Bader charge is not an oxidation state: in a salt it's usually smaller, and in an alloy it also counts how the atoms share the space.", "Our own script averages the atoms' charges, and gives any maximum of the density on a bond between two like atoms of a non-metal or metalloid to those atoms.", "Electrons between the atoms, as in an electride, count as an atom's unless the density has a maximum there.", "The values leave out spin–orbit coupling."], "structure": {"cell": {"a": 3.193, "c": 9.645}, "sites": [["Ta", "2a", 0, 0, 0], ["W", "2a", 0, 0, 0.3279], ["Mo", "2a", 0, 0, 0.6693]], "relaxed_in": "r²SCAN", "starting_structure": "a calculated one from the Alexandria database"}, "values": {"mean_charges_e": {"Ta": 0.66, "W": -0.43, "Mo": -0.23}, "mean_basin_volumes_Å3": {"Ta": 14.9, "W": 17.9, "Mo": 16.3}}, "ground_state": {"method": "r²SCAN", "program": "our DFT code", "energy_above_hull_meV_per_atom": 7, "magnetic_order": "none"}, "run_times": {"this_property": ["Our DFT code, r²SCAN single point with Bader charges (3 atoms, 4,608 k-points): 28 s on 4 vCPUs (AMD EPYC)."]}}